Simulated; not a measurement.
{"formula": "FeRuRh6", "space_group": "P4/mmm", "property": "relaxed structure and formation energy", "method": {"name": "r²SCAN", "program": "dft", "known_error": "On magnetic metals in our tests, it missed measured formation enthalpies by 0.08 eV per atom and volumes by 2% on average. Its competing phases and elements may have used any of our builds. Put on one zero, their energies agreed within 0.13 meV per atom in nine of ten, but about one magnetic run in fifty ended in another state."}, "notes": ["A learned potential took the relaxation's first steps, and DFT finished it. No distortion of lower symmetry was looked for, except any that an order of spins or orbitals brings, so the crystal may be unstable against one.", "The hull is built from a list of measured and predicted phases of these elements, in the same method. Most of those were relaxed by a learned potential and then loosely by DFT, which in a few left the potential's cell as it was.", "In our tests the cohesive energies of 22 transition metals missed by 0.4 eV per atom on average, and a compound carries its elements' errors in proportion.", "The states at the Fermi level are averaged over about 0.1 eV.", "A label such as Rh1 counts that element's sites, in the structure's order.", "The formation energy is relative to ferromagnetic bcc Fe, hcp Ru and fcc Rh.", "Our list of phases has no other structure of this formula, so none was compared.", "r²SCAN puts the magnetic metals Cr, Fe and Co too low in energy beside many of their compounds, so one that has been made can seem unstable, most of all where that element is among its competing phases. In our tests, the formation energies of CoSb, Co₂P, Zr₂Co, HfCo₂, FeGe, FeSi and Cr₃Si lay about 0.1 to 0.2 eV per atom above measured ones, but those of Pt's alloys with Cr or Fe (CrPt₃, FePt, FePt₃ and Fe₃Pt) lay about as far below.", "A non-collinear magnetic order, of which none was calculated, may be lower.", "r²SCAN can give a metal moments that are too large, or that the real one lacks, and can choose the wrong order."], "structure": {"cell": {"a": 5.353, "c": 3.786}, "sites": [["Fe", "1a", 0, 0, 0], ["Ru", "1c", 0.5, 0.5, 0], ["Rh", "2f", 0, 0.5, 0], ["Rh", "4k", 0.251, 0.251, 0.5]], "relaxed_in": "r²SCAN", "before_relaxation": {"source": "a calculated one from the Alexandria database", "space_group": "P4/mmm", "cell": {"a": 5.403, "c": 3.821}, "sites": [["Fe", "1a", 0, 0, 0], ["Ru", "1c", 0.5, 0.5, 0], ["Rh", "2f", 0, 0.5, 0], ["Rh", "4k", 0.2502, 0.2502, 0.5]]}}, "values": {"formation_energy_eV_per_atom": -0.045, "energy_above_hull_meV_per_atom": 20, "cohesive_energy_eV_per_atom": 5.5, "band_gap_eV": 0.0, "states_at_fermi_level_per_eV_per_atom": 0.98, "unenhanced_sommerfeld_coefficient_mJ_per_K2_per_mol_of_atoms": 2.3, "density_g_per_cm3": 11.85, "volume_Å3_per_atom": 13.56, "magnetic_order": "antiferromagnetic", "kind_of_order_is_decided_in_this_method": true, "net_moment_μB_per_formula_unit": 0.0, "dimensions_of_bonding": 3, "is_polar": false, "nearest_neighbours_Å": {"Rh–Rh": 2.67, "Ru–Rh": 2.67, "Fe–Rh": 2.68}, "neighbours": {"Fe": "12 Rh at 2.68 Å [cuboctahedron]", "Ru": "12 Rh (8 at 2.67 and 4 at 2.68 Å) [cuboctahedron]", "Rh1": "2 Fe at 2.68 Å, 2 Ru at 2.68 Å and 8 Rh at 2.68 Å [cuboctahedron]", "Rh2": "8 Rh (2 at 2.67, 4 at 2.68 and 2 at 2.69 Å), 2 Ru at 2.67 Å and 2 Fe at 2.68 Å [cuboctahedron]"}, "shortest_distances_of_other_pairs_Å": {"Fe–Ru": 3.78, "Fe–Fe": 3.79, "Ru–Ru": 3.79}, "lowest_mixture_of_other_formulas": [{"formula": "FeRh7", "space_group": "Fm-3m", "share_of_atoms": 0.667, "formation_energy_eV_per_atom": -0.065, "structure_is_from": "Alexandria"}, {"formula": "RuRh", "space_group": "P-3m1", "share_of_atoms": 0.25, "formation_energy_eV_per_atom": -0.008, "structure_is_from": "Alexandria"}, {"formula": "FeRh", "space_group": "Pm-3m", "share_of_atoms": 0.083, "formation_energy_eV_per_atom": -0.235, "structure_is_from": "the Materials Project"}], "energy_above_that_mixture_meV_per_atom": 20}, "run_times": {"relaxation_and_ground_state": ["The learned potential PET-OMat, first guess at the structure, which DFT may not use (8 atoms): 9 s on 4 vCPUs (AMD EPYC).", "r²SCAN single point, 2 runs (8 atoms, spin-polarised): 23 s (90 k-points) and 48 s (432 k-points, light settings) on 4 vCPUs (AMD EPYC).", "r²SCAN single point, 2 runs (16 atoms, 8×8×8 k-mesh, spin-polarised): 2.2 min each on 16 vCPUs (AMD EPYC).", "r²SCAN relaxation, 2 runs (spin-polarised, 6 steps): 11 s (8 atoms, 350 k-points) and 22 s (16 atoms, 192 k-points) on 16 vCPUs (AMD EPYC).", "r²SCAN single point, 6 runs: from 11 s (8 atoms, 432 k-points, light settings) to 34 s (16 atoms, 216 k-points, spin-polarised, light settings) on 4 vCPUs (AMD EPYC), summing to 2.5 min.", "r²SCAN single point, 3 runs (16 atoms, spin-polarised): from 10 s (216 k-points, light settings) to 20 s (8×8×8 k-mesh) on 16 vCPUs (AMD EPYC), summing to 45 s.", "r²SCAN relaxation (16 atoms, 192 k-points, spin-polarised, 5 steps): 3.2 min on 16 vCPUs (AMD EPYC).", "r²SCAN single point with band energies (16 atoms, 8×8×8 k-mesh, bands at 94 k-points, spin-polarised): 35 s on 16 vCPUs (AMD EPYC).", "Together these used 2.8 vCPU-hours."]}}